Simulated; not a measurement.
{"formula": "TiS2", "space_group": "P6_3/mmc", "property": "refractive index and optical absorption", "method": {"name": "r²SCAN+rVV10 by independent particles, moved to HSE06's gap, without excitons, local fields, phonons or spin–orbit coupling", "program": "dft", "known_error": "In our tests on 54 crystals with direct gaps over 1.2 eV, it missed the refractive index measured below the gap by 3% on average, while Abbe numbers were about a quarter too high, and absorption near the edge was often only half the measured."}, "notes": ["Local fields would lower the index and the absorption most for light polarised perpendicular to its layers. In our tests on four layered semiconductors, that index less the one within the layers was 0.2 to 0.6 too high, so a large birefringence may be half the real one, and a small one many times too small or of the wrong sign."], "caution": "The crystal's structure or ground state is in some doubt; see the notes after the results.", "values": {"refractive_index_at_long_wavelengths": 3.54, "electronic_permittivity": 12.6, "refractive_index_at_589_nm": 3.91, "refractive_index_at_589_nm_by_polarisation": {"across c": 4.21, "along c": 3.22}, "birefringence_at_long_wavelengths": 0.935, "birefringence_at_589_nm": 0.989, "abbe_number": null, "onset_of_direct_absorption_at_1_per_μm_eV": 1.15, "onset_above_band_gap_eV": 0.56, "onset_of_direct_absorption_at_10_per_μm_eV": 1.23, "direct_absorption_at_589_nm_per_μm": 23, "efficiency_of_an_ideal_solar_cell_0.5_μm_thick_by_direct_absorption_percent": 12.1}, "measured": ["Measured on TiS2 (P-3m1): electronic permittivity 13.7 (in the basal plane, infrared reflectivity).", "Measured on TiS2 (P-3m1): refractive index 3.79 (at 589 nm, only one index listed).", "Measured on TiS2 (P-3m1): refractive index 3.7."], "structure": {"cell": {"a": 3.411, "c": 12.595}, "sites": [["Ti", "2a", 0, 0, 0], ["S", "4f", "1/3", "2/3", 0.1115]], "relaxed_in": "r²SCAN+rVV10", "starting_structure": "a calculated one from the Alexandria database"}, "ground_state": {"method": "r²SCAN+rVV10", "program": "dft", "energy_above_hull_meV_per_atom": 27, "magnetic_order": "none"}, "notes_on_the_results": {"notes": ["Every transition is moved up by 0.56 eV, which makes the least direct gap 1.15 eV, as in HSE06. The band gap in HSE06 is 0.59 eV, and without phonons nothing is absorbed between the two.", "The transition across r²SCAN+rVV10's least direct gap, at Γ, is allowed: its Kane energy 2|p|²/m is 2.05 eV, as a mean over polarisations (3.1 across c and 0.00 along c). Several states lie at each end, and the Kane energy is summed over those at one end. Another strong transition lies only 0.10 eV higher, and isn't counted.", "Some polarisation reaches 1 per μm at 1.15 eV, and at 1.53 eV all of them do, a spread of 0.38 eV. By axis, it is first reached at 1.15 eV across c and 1.53 eV along c.", "Up to 8 eV, the mean ε₂, smoothed, has peaks of 22 at 2.5 eV and 11 at 5.0 eV.", "Light of 589 nm lies above the direct gap, so the index there is the real part of a complex one, which we haven't tested and which can change fast with the wavelength. The mean index doesn't rise from 656 nm to 486, where it is 3.75 and 3.60, so it has no Abbe number.", "Sunlight (AM1.5G) offers 62.7 mA/cm² above the band gap of 0.59 eV, of which a film 500 nm thick on a mirror, with no reflection at its front, absorbs 42.1 by direct transitions. With only the radiative loss of a perfect absorber with that gap, a film's efficiency would be 12.1%. With so indirect a gap a real film also absorbs with a phonon's help, as silicon does, and could be far more efficient.", "The onsets share the error of HSE06's gap. In our tests on 27 semiconductors to which it gave under 1 eV, HSE06 missed the measured gap by 0.2 eV on average.", "The remaining notes are on the crystal's structure and ground state.", "The crystal lies 27 meV per atom above another structure of this formula, one from the Materials Project in space group P-3m1.", "In r²SCAN+rVV10, a gap as narrow as this crystal's is often half the real one, or less."]}, "run_times": {"this_property": ["HSE06 single point with band energies (6 atoms, 192 k-points, bands at 3 k-points): 17 s on 16 vCPUs (AMD EPYC).", "HSE06 single point (6 atoms, 192 k-points): 19 s on 16 vCPUs (AMD EPYC).", "r²SCAN+rVV10 single point with independent-particle optics, 2 runs (6 atoms, 300 k-points): 8 s (1 k-point for the optics, 20 empty bands) and 1.9 min (35 empty bands) on 4 vCPUs (AMD EPYC).", "Together these used 18 vCPU-minutes."]}}